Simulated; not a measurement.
{"formula": "AgMnS2", "space_group": "P6_3/mmc", "property": "magnetocrystalline anisotropy and orbital moments", "method": {"name": "r²SCAN with spin–orbit coupling, in the projected form, by second variation, summed by tetrahedra", "program": "dft", "known_error": "On 20 ferromagnetic metals in our tests, given their measured structures and orders, it had the measured easy direction for 16 and the anisotropy constant within a factor of two for 10, but another order can reverse its sign. r²SCAN has no unique form for spins that can tilt. On 60 random magnets with small cells, in the DFT code but with smearing, older PAW data and coarser k-meshes, the spin–orbit part in its multicollinear form, which we trust less, differed from the projected form's by a median of 21%, and had the other sign for 6. In the projected form, second variation came within 10% of self-consistent runs for 56 of the 58 of those that had both."}, "notes": ["The anisotropy is for 0 K, and includes the dipolar energy. We haven't tested the orbital moments against measurements.", "The remaining notes are on the crystal's structure and ground state.", "Without a U, r²SCAN can turn an insulating sulfide or selenide with moments into a metal, as r²SCAN did GaV₄S₈ in our tests, though most such metals had no gap in HSE06 either.", "r²SCAN can give a metal moments that are too large, or that the real one lacks, and can choose the wrong order."], "caution": "The crystal's structure or ground state is in some doubt; see the notes after the results.", "structure": {"cell": {"a": 3.55, "c": 14.707}, "sites": [["Ag", "2c", "1/3", "2/3", 0.25], ["Mn", "2a", 0, 0, 0], ["S", "4f", "1/3", "2/3", 0.0895]], "relaxed_in": "r²SCAN", "starting_structure": "a calculated one from the Alexandria database"}, "values": {"anisotropy_constant_MJ_per_m3": -0.27, "anisotropy_energy_meV_per_magnetic_atom": -0.13, "easy_plane_at_right_angles_to": "c", "direction_is_clear_of_the_k_point_error": true, "orbital_moments_μB": {"spins along c": {"Mn": 0.006}, "spins along a": {"Mn": 0.0}}}, "ground_state": {"method": "r²SCAN", "program": "dft", "energy_above_hull_meV_per_atom": 32, "magnetic_order": "antiferromagnetic", "kind_of_order_is_decided_in_this_method": false}, "notes_on_the_results": {"notes": ["In the calculated order, spins are parallel out to 7.10 Å, and opposed in all of the Mn–Mn pairs at 7.35 Å and in all at 8.17 Å. The real crystal's pattern can be another.", "Spin–orbit coupling is added to the collinear state by second variation. In r²SCAN the spin moments within atomic spheres are Mn ±3.77, S ±0.07 μB.", "The spins lie in the plane at right angles to c. Along c they cost 0.133 meV per magnetic atom more, so K = −0.266 MJ/m³, to within about 0.004 from the k-points and how they are summed.", "In meV per magnetic atom, the energy along a less that along c is made of +0.022 from spin–orbit coupling in second variation with smearing, −0.004 from removing the smearing and −0.152 from the dipolar fields between the atoms (without a sample's shape). Half the change in each element's spin–orbit energy is Ag +0.014, Mn −0.033, S +0.042. That splits what two elements cause together equally between them, and would add up to the first part if second order were exact.", "Orbital moments are means over a site's atoms, projected on orthogonalised (Löwdin) atomic orbitals, in second variation, and positive where parallel to the atom's spin.", "The dipolar part is summed over the spin density of the run without spin–orbit coupling. It leaves out each atom's field on itself, taking an atom to be all the points that lie nearest to it. With touching spheres as the atoms, it would be −0.150 meV per magnetic atom, in place of −0.152.", "In its projected form, r²SCAN sees the spin density only along the direction that is being tested, so a tilt of the spins away from that direction has no exchange field.", "The finest k-mesh has 2,904 points. The directions' energies are summed on it by tetrahedra, which have no smearing but converge more slowly with the k-mesh. The density, the spin and orbital moments and the elements' shares have a Gaussian smearing of 0.1 eV. The PAW data and the cutoff, of 528 eV, are the defaults of the DFT code.", "The remaining notes are on the crystal's structure and ground state.", "The magnetic order is undecided, since the lowest states are too close to rank with confidence.", "The Mn ions lie on a symmetry axis and, by a rough count from the net moment, may have their d level partly filled, and no run started from a Jahn–Teller distortion that alternates from ion to ion. So r²SCAN could have missed a gap that needs such a distortion, or an order of the orbitals or charges."]}, "run_times": {"this_property": ["r²SCAN single point (8 atoms, 363 k-points, spin-polarised): 10 s on 4 vCPUs (Intel Xeon).", "NumPy and SciPy, dipolar sum over the spin density: 3 s on 4 vCPUs (Intel Xeon).", "r²SCAN single point with force-theorem magnetic anisotropy, continued from the converged state (8 atoms, 363 k-points, 2,904-point k-mesh for the non-self-consistent bands, spin-polarised): 96 s on 4 vCPUs (Intel Xeon).", "Together these used 7.3 vCPU-minutes."]}}